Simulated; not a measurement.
{"material": "Sc on AlGaN₂(000-1)", "family": "contacts to nitride semiconductors", "design": {"semiconductor": "AlGaN2", "face": "(000-1)", "contact": "Sc"}, "name": "Sc on AlGaN₂(000-1)", "semiconductor": "AlGaN2", "semiconductor_face": "(000-1)", "contact": "Sc", "contact_structure": "hcp", "contact_space_group": "P6_3/mmc", "spin": "none, so any magnetic order is left out", "terminating_element": null, "segregated_element": null, "method": "Periodic cells of alternating semiconductor and contact, each with two interfaces and its own orientation of the contact, which takes the strain. The learned potential PET-MAD chose each cell's endings and arrangement. Our DFT code then relaxed all but the semiconductor's middle in r²SCAN (PAW, 480 eV). A barrier joins r²SCAN's Fermi level to the bulk's HSE06 band edges through the electrostatic potential in that middle, with spin–orbit coupling in the valence edge. It is the named face's, and the interface energy is the mean of that face's and the opposite one's. The interface energy is against the bulk semiconductor and the strained contact, whose strain energy is the learned potential's, at the chemical potentials given, which are in the middle of any range that is left free, and against the pure element for any added atoms. That with no reservoir has each cell at the potentials that favour it least, of those that the two crystals allow with the difference between the two mixed elements held as given. A relaxation has settled once its forces are under 0.12 eV/Å and the next step promises under 0.03 eV, or once they are under 0.35 eV/Å and two steps have gained under 0.03 eV.", "check_against_measurements": {"summary": "This method failed its comparison with measurements on such contacts. Against published electron barriers of 13 contacts on GaN and AlN, it was 1.16 eV off (root mean square), though studies of n-type and p-type layers differ by more than that among themselves. Within one study, the difference between two contacts was 1.00 eV off, which is worse than the 0.42 eV of predicting none. AlGaN₂, BN, most compounds and interface energies are unchecked. That comparison came before the search was made to favour stoichiometric faces, and a rerun of most of its cases was still worse than predicting none. The calculated gaps of GaN and AlN are 3.15 and 5.61 eV, against a measured 3.43 (Liu et al., MRS Proceedings) and 6.02 (Physical Review B 82, 075208, 2010). So these values are this method's, and aren't known to be a real contact's.", "properties": {}}, "notes": ["across this face the ordered alloy is a stack of pure planes, and each face is tried with only three of its four endings, so which parent compound's layer the contact meets, and a surplus of up to a plane, needn't be a preference", "on this polar face the barrier is rough, as the potential's slope in the semiconductor's middle is followed in a straight line to the face", "every interface is clean and at 0 K; the search lets the outer 3 to 4 Å of each crystal mix, which for a reactive metal can take up most or all of the contact, as that may be only 11 Å thick", "the search is short and can miss the lowest arrangement, and the barriers have no image lowering or band bending", "the k-mesh is shifted to leave out the zone's centre, so states at a band's very edge aren't sampled; a negative barrier means that the Fermi level lies in the band, and its size is rough", "VASP supplied the band edges' small steps from the k-mesh to the true extrema, and the spin–orbit shift", "the two mixed elements' chemical potentials differ as the energies of formation of AlN and GaN do, or as nearly as the contact allows", "in choosing the cells, any more or less N than a stoichiometric face has was priced at whichever end of the semiconductor's range of chemical potentials favours it least", "AlGaN₂ is an ordered crystal, which stands for the alloy with equal parts", "the search could add or remove outer atoms, so the element that meets the contact needn't be the one that usually ends this face"], "caution": "Some of these results are doubtful; see the notes after them.", "electron_barrier_eV": 1.45, "hole_barrier_eV": 2.74, "hse06_band_gap_eV": 4.18, "interface_energy_J_per_m2": -3.72, "interface_energy_with_no_reservoir_J_per_m2": -2.82, "values_are": "means over the cells", "cells_without_a_result": 0, "barrier_standard_error_eV": 0.27, "barrier_standard_error_is": "from the 0.27 eV by which such a contact's cells usually scatter", "chemical_potentials_against_the_elements_eV": {"Al": -2.6, "Ga": -0.65, "N": -0.65, "Sc": 0.0}, "cells": [{"contact_face": "(10-10)", "contact_strains_percent": [5.1, -5.5], "area_angstrom2": 34.3, "formula": "Al16Ga16N38Sc22", "electron_barrier_eV": 1.45, "hole_barrier_eV": 2.74, "interface_energy_J_per_m2": -3.72, "rough_electron_barrier_at_the_opposite_face_eV": 0.91, "depth_of_the_deepest_atom_whose_bonding_differs_from_the_bulks_angstrom": 5.2, "k_mesh": [6, 6, 1], "largest_force_eV_per_angstrom": 0.118, "relaxation_settled": true, "thickest_mixed_layer_angstrom": 1.7, "contact_atoms": 22, "contact_atoms_over_3.6_angstrom_from_the_semiconductors": 8, "structure_from_the_learned_potential": {"lattice_angstrom": [[6.291, 0.0, 0.0], [3.145, 5.448, 0.0], [4.533, 2.625, 36.512]], "species": ["Sc", "Sc", "Sc", "Sc", "N", "N", "N", "N", "Sc", "Sc", "Sc", "Sc", "Ga", "Ga", "N", "N", "N", "N", "Ga", "Ga", "Al", "Al", "Al", "Al", "N", "N", "N", "N", "Ga", "Ga", "Ga", "Ga", "N", "N", "N", "N", "Al", "Al", "Al", "Al", "N", "N", "N", "N", "Ga", "Ga", "Ga", "Ga", "N", "N", "N", "N", "Al", "Al", "Al", "Al", "N", "N", "N", "N", "Ga", "Ga", "Ga", "Ga", "N", "N", "N", "N", "Al", "Al", "Al", "Al", "N", "N", "N", "N", "Sc", "Sc", "N", "N", "Sc", "Sc", "Sc", "Sc", "Sc", "Sc", "Sc", "Sc", "Sc", "Sc", "Sc", "Sc"], "cartesian_positions_angstrom": [[6.047, 1.659, -13.625], [4.458, 4.412, -13.626], [7.612, 4.392, -12.737], [2.901, 1.673, -12.647], [5.644, 5.068, -11.912], [7.212, 2.352, -11.91], [3.293, 3.724, -11.867], [4.871, 0.991, -11.867], [5.318, 3.072, -11.118], [0.506, 0.292, -10.95], [3.721, 0.218, -10.196], [2.051, 3.113, -10.195], [6.272, 3.619, -8.188], [1.953, 1.128, -8.239], [8.733, 5.043, -9.282], [7.896, 2.795, -7.322], [6.369, 5.442, -7.322], [4.742, 2.734, -7.304], [5.025, 0.755, -7.618], [3.173, 3.969, -7.614], [0.001, -0.001, -5.329], [7.849, 2.719, -5.416], [6.279, 5.438, -5.415], [4.74, 2.735, -5.378], [4.703, 0.916, -4.828], [6.297, 3.636, -4.823], [1.573, 0.908, -4.84], [3.146, 3.612, -4.829], [4.718, 0.908, -2.846], [6.291, 3.632, -2.846], [1.573, 0.908, -2.846], [3.145, 3.632, -2.846], [0.0, 0.0, -2.178], [7.864, 2.724, -2.178], [6.291, 5.448, -2.178], [4.718, 2.724, -2.178], [0.0, 0.0, -0.286], [7.864, 2.724, -0.286], [6.291, 5.448, -0.286], [4.718, 2.724, -0.286], [4.718, 0.908, 0.286], [6.291, 3.632, 0.286], [1.573, 0.908, 0.286], [3.145, 3.632, 0.286], [4.718, 0.908, 2.252], [6.291, 3.632, 2.252], [1.573, 0.908, 2.252], [3.145, 3.632, 2.252], [0.0, 0.0, 2.919], [7.864, 2.724, 2.919], [6.291, 5.448, 2.919], [4.718, 2.724, 2.919], [-0.002, -0.001, 4.803], [7.867, 2.726, 4.808], [6.295, 5.45, 4.808], [4.717, 2.723, 4.803], [4.724, 0.911, 5.409], [6.286, 3.629, 5.379], [1.568, 0.905, 5.379], [3.151, 3.635, 5.409], [1.56, 0.902, 7.316], [6.278, 3.626, 7.316], [4.731, 0.917, 7.368], [3.158, 3.641, 7.368], [6.282, 5.445, 7.966], [7.855, 2.721, 7.966], [4.727, 2.731, 8.081], [0.009, 0.007, 8.081], [6.256, 5.429, 9.809], [7.828, 2.705, 9.809], [4.774, 2.758, 9.979], [0.056, 0.034, 9.979], [6.364, 3.676, 10.546], [1.646, 0.952, 10.546], [3.069, 3.59, 10.58], [4.642, 0.866, 10.58], [3.076, 1.775, 12.074], [7.794, 4.499, 12.074], [3.024, 3.556, 13.467], [4.596, 0.832, 13.467], [4.903, 2.826, 14.154], [0.185, 0.102, 14.154], [3.43, 0.165, 15.11], [1.857, 2.89, 15.11], [5.843, 1.564, 17.079], [4.27, 4.288, 17.079], [7.426, 4.292, 18.014], [2.707, 1.567, 18.011], [5.067, 2.933, 19.932], [0.35, 0.209, 19.94], [3.501, 0.209, 20.833], [1.926, 2.938, 20.834]]}, "structure_relaxed_in_r2scan": {"lattice_angstrom": [[6.291, 0.0, 0.0], [3.145, 5.448, 0.0], [4.633, 2.679, 36.551]], "species": ["Sc", "Sc", "Sc", "Sc", "N", "N", "N", "N", "Sc", "Sc", "Sc", "Sc", "Ga", "Ga", "N", "N", "N", "N", "Ga", "Ga", "Al", "Al", "Al", "Al", "N", "N", "N", "N", "Ga", "Ga", "Ga", "Ga", "N", "N", "N", "N", "Al", "Al", "Al", "Al", "N", "N", "N", "N", "Ga", "Ga", "Ga", "Ga", "N", "N", "N", "N", "Al", "Al", "Al", "Al", "N", "N", "N", "N", "Ga", "Ga", "Ga", "Ga", "N", "N", "N", "N", "Al", "Al", "Al", "Al", "N", "N", "N", "N", "Sc", "Sc", "N", "N", "Sc", "Sc", "Sc", "Sc", "Sc", "Sc", "Sc", "Sc", "Sc", "Sc", "Sc", "Sc"], "cartesian_positions_angstrom": [[5.984, 1.628, -13.64], [4.403, 4.368, -13.64], [7.522, 4.342, -12.761], [2.849, 1.644, -12.678], [5.568, 5.037, -11.89], [7.147, 2.302, -11.891], [3.22, 3.705, -11.891], [4.819, 0.936, -11.891], [5.216, 3.011, -11.094], [0.441, 0.254, -10.972], [3.679, 0.189, -10.223], [2.004, 3.09, -10.223], [6.279, 3.624, -8.172], [1.959, 1.13, -8.28], [8.681, 5.011, -9.268], [7.915, 2.798, -7.309], [6.381, 5.455, -7.31], [4.759, 2.747, -7.274], [5.002, 0.781, -7.682], [3.178, 3.94, -7.682], [-0.005, -0.003, -5.329], [7.857, 2.721, -5.428], [6.285, 5.444, -5.428], [4.744, 2.738, -5.378], [4.711, 0.916, -4.807], [6.305, 3.64, -4.808], [1.569, 0.906, -4.831], [3.149, 3.621, -4.807], [4.718, 0.908, -2.846], [6.291, 3.632, -2.846], [1.573, 0.908, -2.846], [3.145, 3.632, -2.846], [0.0, 0.0, -2.178], [7.864, 2.724, -2.178], [6.291, 5.448, -2.178], [4.718, 2.724, -2.178], [0.0, 0.0, -0.286], [7.864, 2.724, -0.286], [6.291, 5.448, -0.286], [4.718, 2.724, -0.286], [4.718, 0.908, 0.286], [6.291, 3.632, 0.286], [1.573, 0.908, 0.286], [3.145, 3.632, 0.286], [4.718, 0.908, 2.252], [6.291, 3.632, 2.252], [1.573, 0.908, 2.252], [3.145, 3.632, 2.252], [0.0, 0.0, 2.919], [7.864, 2.724, 2.919], [6.291, 5.448, 2.919], [4.718, 2.724, 2.919], [-0.01, -0.006, 4.812], [7.857, 2.721, 4.816], [6.285, 5.445, 4.816], [4.708, 2.718, 4.812], [4.714, 0.906, 5.4], [6.277, 3.624, 5.373], [1.559, 0.9, 5.373], [3.141, 3.63, 5.4], [1.542, 0.891, 7.326], [6.26, 3.615, 7.326], [4.71, 0.904, 7.373], [3.138, 3.628, 7.373], [6.264, 5.433, 7.954], [7.837, 2.709, 7.954], [4.706, 2.717, 8.062], [-0.012, -0.007, 8.062], [6.226, 5.411, 9.82], [7.799, 2.687, 9.82], [4.74, 2.737, 9.982], [0.022, 0.013, 9.982], [6.327, 3.654, 10.515], [1.609, 0.93, 10.515], [3.045, 3.574, 10.55], [4.618, 0.85, 10.55], [3.052, 1.763, 12.112], [7.77, 4.487, 12.112], [3.129, 3.624, 13.426], [4.702, 0.9, 13.426], [5.066, 2.927, 14.024], [0.348, 0.203, 14.022], [3.556, 0.238, 15.065], [1.983, 2.963, 15.065], [5.924, 1.607, 17.032], [4.351, 4.331, 17.032], [7.501, 4.333, 17.976], [2.781, 1.608, 17.972], [5.108, 2.952, 19.943], [0.415, 0.243, 19.96], [3.549, 0.228, 20.821], [1.969, 2.964, 20.821]]}}], "notes_on_the_results": {"notes": ["in cell 1 one or more of the contact's atoms have at least four N neighbours, as in their nitride, which the mixed layer's thickness can miss; the barrier is that of this reacted interface", "in cell 1 the two interfaces together hold much more N than the semiconductor's formula gives, as the search could add and remove atoms; a real contact with less N to draw on could have another barrier", "in its cell the two crystals have mixed, so the interface isn't abrupt: the barrier there is that of the mixed layer found, and not of the contact's own crystal and face, and the interface energy includes the heat of that reaction, as far as this thin cell and short search let it go", "the search could add or remove atoms at the chemical potentials given, as if from a reservoir, and the interface energy includes what that gained; had the two crystals been their only source, with pure elements left over or the alloy's proportions shifted, the same cells would give −2.82 J/m², or less if those elements reacted in turn"]}, "run_times": ["structure search with the learned potential PET-MAD, 3 runs (75 to 164 atoms): 310 to 1,069 s each on 16 vCPUs (AMD EPYC, Intel Xeon).", "r²SCAN relaxation in our DFT code (92 atoms): 427 s on 16 vCPUs (AMD EPYC).", "r²SCAN single point in our DFT code (92 atoms): 387 s on 16 vCPUs (AMD EPYC)."]}